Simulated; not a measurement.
{"formula": "Sc4PtZn3", "space_group": "Pmmm", "property": "Bader charges", "method": {"name": "r²SCAN, with Bader's analysis of the density", "program": "our DFT code", "known_error": "In our tests on over 100 crystals, our DFT code's and VASP's mean charges of an element differed by 0.01 e in the median, and by about 0.3 e at most, in perchlorates, where our DFT code's match a calculation with all the electrons."}, "notes": ["Sites are numbered by element in the order of the structure's list, and are given only where an element's atoms differ by 0.05 e or more.", "A Bader charge is not an oxidation state: in a salt it's usually smaller, and in an alloy it also counts how the atoms share the space.", "Our own script averages the atoms' charges, and gives any maximum of the density on a bond between two like atoms of a non-metal or metalloid to those atoms.", "Electrons between the atoms, as in an electride, count as an atom's unless the density has a maximum there.", "The values leave out spin–orbit coupling."], "structure": {"cell": {"a": 3.339, "b": 4.669, "c": 9.336}, "sites": [["Sc", "1a", 0, 0, 0], ["Sc", "1c", 0, 0, 0.5], ["Sc", "2r", 0, 0.5, 0.2429], ["Pt", "1f", 0.5, 0.5, 0], ["Zn", "1h", 0.5, 0.5, 0.5], ["Zn", "2s", 0.5, 0, 0.2544]], "relaxed_in": "r²SCAN", "starting_structure": "a calculated one from the Alexandria database"}, "values": {"mean_charges_e": {"Sc": 1.51, "Pt": -2.2, "Zn": -1.28}, "charges_of_unlike_sites_e": {"Sc1": 1.57, "Sc2": 1.44, "Sc3": 1.52, "Zn1": -1.4, "Zn2": -1.22}, "mean_basin_volumes_Å3": {"Sc": 11.6, "Pt": 29.0, "Zn": 23.3}}, "ground_state": {"method": "r²SCAN", "program": "our DFT code", "energy_above_hull_meV_per_atom": 3, "magnetic_order": "none"}, "run_times": {"this_property": ["Our DFT code, r²SCAN single point with Bader charges (8 atoms, 616 k-points): 31 s on 4 vCPUs (AMD EPYC)."]}}